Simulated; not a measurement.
{"formula": "KLi4NbO5", "space_group": "P-1", "property": "point defect", "of": {"defect": "Li on K's site"}, "method": {"name": "r²SCAN supercell at one k-point, searched from several starting structures in PBEsol, corrected for its size, and set against HSE06's band edges", "program": "VASP 6.6.1, with our DFT code for the band edges and the permittivity, and pydefect 0.10.1 for the correction"}, "notes": ["Charges from +2 to −2 were calculated, in a supercell of 88 atoms whose images lie 10.3 Å apart. There, at one mean-value k-point, away from Γ, VASP relaxed 16 defect structures with PBEsol, and then, with r²SCAN, the best at each charge that the defect held. A relaxation stops, often at its first step in the second functional, once it is predicted to gain under 4 meV more in the first or 8 meV in the second, and that gain is counted. One that runs out of steps may have up to 50 meV left. The size correction (after Kumagai and Oba) uses a static permittivity of 9.7 to 13.5 by axis.", "O₂ is taken as no richer than at 1000 K and 1 bar, and all else is at 0 K.", "An electron that might trap itself beside it wasn't sought. Only the nearest neighbours are listed, so longer bonds may be left out. In such a compound of Nb, HSE06's gap may be too wide as well as too narrow, and the levels' depths err with it. The edges' error also passes into the formation energies of charged states, and of those with a shallow or localised carrier.", "The remaining notes are on the crystal's structure and ground state.", "In a wide-gap oxide of Ti, V, Nb, Ta, Mo or W, the gap in r²SCAN is typically 0 to 15% below the measured edge of absorption, by our tests."], "caution": "Some of these results are doubtful; see the notes after them.", "values": {"host_band_gap_eV": 5.59, "stable_charges": [0], "further_charges_may_be_stable": true, "transition_levels": [], "formation_energy_with_fermi_level_at_valence_band_top_eV": {"0": 0.43}, "formation_energy_with_fermi_level_in_mid_gap_eV": 0.43, "growth_for_these_energies": {"favours_the_defect": "most", "chemical_potentials_from_elements_at_0_K_eV": {"Li": -0.68, "K": -0.15}, "in_equilibrium_with": ["solid Li₈Nb₂O₉ from the Materials Project", "solid KLi₆NbO₆ from OQMD"]}, "opposite_growth": {"chemical_potentials_from_elements_at_0_K_eV": {"Li": -0.72, "K": 0.0}, "in_equilibrium_with": ["solid K₃NbO₄ (structure by analogy)", "solid KLi₆NbO₆ from OQMD"], "adds_to_formation_energy_eV": 0.2}}, "structure": {"cell": {"a": 5.774, "b": 5.886, "c": 8.212, "alpha": 88.22, "beta": 79.08, "gamma": 60.74}, "sites": [["K", "2i", 0.1139, 0.237, 0.0829], ["Li", "2i", 0.0952, 0.6107, 0.4159], ["Li", "2i", 0.1603, -0.0018, 0.3788], ["Li", "2i", 0.3859, 0.6637, 0.1142], ["Li", "2i", 0.4079, 0.3956, 0.602], ["Nb", "2i", 0.3558, 0.9396, 0.6988], ["O", "2i", 0.0221, 0.8158, 0.2257], ["O", "2i", 0.2408, 0.7562, 0.553], ["O", "2i", 0.2799, 0.2351, 0.4659], ["O", "2i", 0.424, 0.7125, 0.869], ["O", "2i", 0.474, 0.1649, 0.7785]], "relaxed_in": "r²SCAN", "starting_structure": "a calculated one from the Materials Project"}, "ground_state": {"method": "r²SCAN", "program": "our DFT code", "energy_above_hull_meV_per_atom": 0, "magnetic_order": "none"}, "notes_on_the_results": {"notes": ["Aligned by the mean electrostatic potential, HSE06's valence-band top lies 0.75 eV below r²SCAN's, and its conduction-band bottom 0.38 eV above r²SCAN's, whose gap is 4.46 eV with the supercell's settings. Unless it is said below, a deep level stays put while those edges move, so its depth changes by that edge's shift.", "At a charge of 0, it has 4 O at 1.95 to 2.57 Å, 2 Li at 2.49 to 2.64 Å and 2 Nb at 2.79 to 3.00 Å, where K had 6 Li at 2.76 to 3.52 Å, 8 O at 2.81 to 3.28 Å, 1 K at 3.10 Å and 3 Nb at 3.35 to 3.54 Å (of which 1 K is now 3.38 Å away, 4 Li are now 3.01 to 4.63 Å away, 1 Nb is now 4.64 Å away and 4 O are now 3.44 to 4.36 Å away), and lies 1.5 Å off the site. At a charge of −1, with one unpaired electron and 74% of the atoms' spin on one Nb, it has 4 O at 1.90 to 2.75 Å, 3 Li at 2.43 to 2.94 Å and 2 Nb at 2.78 to 3.09 Å, where K had 6 Li at 2.76 to 3.52 Å, 8 O at 2.81 to 3.28 Å, 1 K at 3.10 Å and 3 Nb at 3.35 to 3.54 Å (of which 1 K is now 3.34 Å away, 3 Li are now 3.78 to 4.55 Å away, 1 Nb is now 4.65 Å away and 4 O are now 3.50 to 4.37 Å away), and lies 1.5 Å off the site. At a charge of +1 the defect has the localised hole. 71% of its orbital is on one O, with 19% in all on two more O nearby. The first O's 3 bonds to Li, of 1.87 to 2.15 Å, lengthen by between 0.04 and 0.11 Å, its bond to Nb, of 1.92 Å, lengthens by 0.16 Å, and its 2 bonds to K, of 2.98 Å, change by between −0.02 and +0.17 Å.", "At a charge of +2 it or the atoms near it can rearrange, but the best such structure that was found misses being stable by 0.28 eV where it comes nearest: it has 6 O at 2.00 to 3.37 Å, 3 Li at 2.52 to 2.88 Å, 2 Nb at 2.79 to 3.03 Å and 1 K at 3.12 Å, where K had 6 Li at 2.76 to 3.52 Å, 8 O at 2.81 to 3.28 Å, 1 K at 3.10 Å and 3 Nb at 3.35 to 3.54 Å (of which 3 Li are now 3.64 to 4.58 Å away, 1 Nb is now 4.78 Å away and 2 O are now 3.34 to 3.71 Å away), and lies 1.3 Å off the site, and one O atom has moved 1.2 Å towards the defect's site, and two O have formed a bond of 1.52 Å.", "The following capture's numbers are only for information, and aren't settled, since the energy of one of its two charges isn't. At a charge of +1 the defect can capture an electron from the conduction-band bottom, which frees 4.81 eV. The atoms then move, by 2.7 amu^½ Å in mass-weighted distance, and give 1.39 eV to phonons, so the emission peaks at 3.42 eV. Of that relaxation, 0.42 eV is the correction for the cell's size, mostly for the ions' polarisation beyond it. The motion and its forces are only those within the cell. By the forces that set off that motion, the phonons' mean energy is 61 meV, and so the Huang–Rhys factor is 23. That makes the band 0.68 eV wide at half its height in the cold, and 0.75 eV at 300 K. The two states' parabolas cross 2.1 eV up, which is the classical barrier to capture without light. Any error in HSE06's gap passes into these energies.", "At a charge of −1, but for the move of the conduction-band bottom to HSE06's, electrons are bound hardly more deeply than in the perfect crystal, if at all, and may lie on the host. So that charge isn't counted. A hole traps itself beside it by 0.79 eV, and in the perfect crystal by 0.76 eV, so the defect hardly binds it, and the energy and levels at a charge of +1 aren't counted. Whether a charge more negative than 0 is stable isn't known, since that turns on an energy that this method can't give.", "These numbers aren't settled, and are only for information. With the Fermi level at the valence-band top, the formation energy came out at −0.07 eV at a charge of +2, −0.36 eV at +1 and 5.34 eV at −1. A localised carrier's energy is from an orbital of the distorted cell without it, and moves with its band edge from r²SCAN to HSE06. Counted from the valence-band top, the runs put the level (+1/0) at 0.79 eV and the level (0/−1) at 4.91 eV."], "on_the_method": {"known_error": "This sort of defect wasn't checked systematically, but donors' levels deeper than 0.1 eV were 0.4 eV from measured ones on average, and anion vacancies' 0.6 eV; formation energies were 0.5 eV off for Schottky and Frenkel pairs, nearly all in halides, and a like calculation of neutral oxygen vacancies was 0.8 eV off."}}, "run_times": {"this_property": ["Our DFT code, r²SCAN single point (22 atoms, 48 k-points): 10 s on 4 vCPUs (AMD EPYC).", "Our DFT code, HSE06 single point with band energies (22 atoms, 24 k-points, bands at 5 k-points): 2.1 min on 16 vCPUs (AMD EPYC).", "Our DFT code, r²SCAN single point with band energies (22 atoms, 75 k-points, bands at 4 k-points): 7 s on 16 vCPUs (AMD EPYC).", "Our DFT code, r²SCAN DFPT Γ-point phonons, permittivity and Born charges with their ground state (22 atoms, 48 k-points, further k-points of its own for the field's response): 42 s on 16 vCPUs (AMD EPYC).", "pydefect, finite-size charge corrections, 23 runs: 2 to 7 s each on 4 vCPUs (AMD EPYC), summing to 66 s.", "Its runs, timed or not, include those on the perfect crystal, and any on an element, but not those behind its hull of competing phases."]}}